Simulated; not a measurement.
{"formula": "La2Ni3RuSi4", "space_group": "P-4m2", "property": "Mössbauer parameters", "of": {"nucleus": "99Ru"}, "method": {"name": "r²SCAN", "program": "dft", "known_error": "In our tests its isomer shifts missed 11 measured ones by 0.06 mm/s on average, of a range of 1.9."}, "notes": ["The parameters are for atoms at rest. Velocities are for the γ ray of 89.4 keV. The coupling is eQVzz, for the excited level's tabulated quadrupole moment Q of +231 mb (Stone, IAEA, INDC(NDS)-0833, 2021).", "The isomer shift is against Ru metal, from the density at the nucleus by a straight line that is fitted to the measured shifts of 11 sites. Four of those are complex ions, which we calculated in salts of our own choice. We haven't compared this nucleus's calculated couplings with measured ones."], "structure": {"cell": {"a": 4.068, "c": 9.894}, "sites": [["La", "2g", 0, 0.5, 0.2597], ["Ni", "1a", 0, 0, 0], ["Ni", "2g", 0, 0.5, 0.6201], ["Ru", "1b", 0.5, 0.5, 0], ["Si", "1c", 0.5, 0.5, 0.5], ["Si", "1d", 0, 0, 0.5], ["Si", "2g", 0, 0.5, 0.8735]], "relaxed_in": "r²SCAN", "starting_structure": "a calculated one from the Alexandria database"}, "values": {"sites": {"Ru": {"isomer_shift_mm_per_s": -0.21, "quadrupole_coupling_mm_per_s": -0.06, "Vzz_1e21_V_per_m2": -0.77, "asymmetry": 0, "Vzz_axis": "along c"}}}, "ground_state": {"method": "r²SCAN", "program": "dft", "energy_above_hull_meV_per_atom": 5, "magnetic_order": "none"}, "notes_on_the_results": {"notes": ["By Löwdin's projections, Ru's d orbitals hold 7.51 electrons, and dxy + dx²−y² − (dxz + dyz)/2 − dz² is −0.17, with z along the axis of Vzz. These counts move charge from anions to cations, so they compare only between sites with like neighbours, and to about 0.03 electron. A positive imbalance makes Vzz more positive, but uneven p orbitals, which aren't counted, often outweigh it."]}, "run_times": {"this_property": ["r²SCAN single point with electric field gradients (10 atoms, 2,352 k-points): 27 s on 16 vCPUs (AMD EPYC).", "r²SCAN single point with electric field gradients (10 atoms, 1,152 k-points): 55 s on 4 vCPUs (AMD EPYC).", "r²SCAN single point (10 atoms, 576 k-points): 52 s on 4 vCPUs (AMD EPYC).", "Together these used 14 vCPU-minutes."]}}